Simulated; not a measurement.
{"material": "C2/m TiO(20-1) on R-3m PdCoO₂(01-12)", "family": "joints between two conductors", "design": {"substrate": "PdCoO2", "film": "TiO", "fit": 1}, "method": "One abrupt interface between two stoichiometric slabs in vacuum, at 0 K, with the film strained to the substrate. Indices are on the axes of each space group's standard setting. Each crystal was relaxed beforehand in r²SCAN+rVV10 in VASP. The learned potential PET-MAD ranked its faces and endings, and with D3 chose the arrangement, and but for magnetic metals and some other magnets set the film's thinning and inner displacements and each slab's far face, which DFT holds as they are. r²SCAN+rVV10 in our DFT code (PAW, 480 eV, dipole correction) relaxed up to 6 Å on each side of the interface, and the same atoms of each slab alone, for up to three pairs of endings. The values are those of the pair with the highest work of separation less the cost of its two cuts, which is the potential's less what the bare slabs gain in DFT.", "check_against_measurements": {"summary": "The works were compared with published values for 30 pairs. The 6 pairs of solid elements, whose values rest on estimated surface energies, were 0.27 J/m² off (root mean square), but the 24 of a metal on a carbide, nitride or boride, mostly measured as liquid drops and then raised by 28% (the median by which the solid metals' calculated surface energies exceed their liquids' measured surface tensions), were 1.3 J/m² too high on average, and their differences hardly beat predicting none (1.15 against 1.26 J/m²). The work functions of 41 faces, nearly all of elements, were 0.31 eV off, and 0.11 eV too low on average. Works between other compounds, and the distance, are unchecked. About a fifth of the library was added after this comparison: most of its magnets, ordered alloys and semimetals, every crystal of over 24 atoms, and those with Pr, Nd or a noble gas.", "properties": {"work of separation": {"bar": "missed, with an error in a change of 1.18 J/m², against a bar of 0.45 and 1.44 for predicting no change", "least_change_taken_as_resolved": "1.45 J/m²"}, "contact potential": {"bar": "missed, with an error in a change of 0.41 eV, against a bar of 0.30 and 0.82 for predicting no change", "least_change_taken_as_resolved": "0.45 eV"}}}, "warnings": ["Nothing tests whether the two crystals would react, or whether this interface could be grown. Other faces, endings or oxygen contents can give very different values."], "substrate": {"formula": "PdCoO2", "space_group": "R-3m", "lattice_lengths_A": [2.817, 2.817, 17.74], "face": "(01-12)", "cells_in_the_ending": 1, "outer_planes_before_relaxing": "O, PdCo at 0.5 Å, O at 1.1 Å, O at 2.4 Å", "bare_work_function_eV": 5.01}, "film": {"formula": "TiO", "space_group": "C2/m", "lattice_lengths_A": [9.291, 4.128, 5.825], "face": "(20-1)", "cells_in_the_ending": 1, "outer_planes_before_relaxing": "Ti₃O₂, TiO₃ at 2.1 Å, Ti at 2.3 Å", "note": "The lattice lengths are the unstrained crystal's, and the bare levels the strained film's.", "bare_work_function_eV": 2.84}, "fit": "2 cells of TiO(20-1) on 3 of PdCoO₂(01-12), with [112] along [20-2-1], in 51.8 Å² and 120 atoms; the film is strained by +4.4% and −4.2% in the plane and +0.0% along its normal", "values": {"work_of_separation_J_per_m2": 3.1, "shortest_distance_across_A": 2.04, "contact_potential_eV": -2.18}, "standard_errors": {}, "definitions": {"work_of_separation_J_per_m2": "The energy to part the interface into two relaxed slabs, with the film still strained.", "shortest_distance_across_A": "The shortest distance between an atom of the substrate and one of the film.", "contact_potential_eV": "The film's work function less the substrate's, on the bare faces that join."}, "search": ["the learned potential PET-MAD, with D3's dispersion, relaxed 32 placings of 2 pairs of endings, and has a work of separation of 3.30 J/m² for this one", "PdCoO₂ ends, before relaxing and in one cell of its face, in O, PdCo at 0.5 Å, O at 1.1 Å, O at 2.4 Å", "TiO ends, before relaxing and in one cell of its face, in Ti₃O₂, TiO₃ at 2.1 Å, Ti at 2.3 Å"], "other_endings": ["in the same DFT with TiO ending in TiO₃, Ti at 0.3 Å, Ti₃O₂ at 2.2 Å, which ranks 0.69 J/m² behind: contact potential −2.50 eV and work of separation 2.37 J/m² (its joined cell's furthest atom, of Ti, moved 0.59 Å)"], "bonding": "shortest distance across 2.04 Å (Ti–O, the film's atom first); contacts within 1.17 times their covalent radii and 0.7 Å of both atoms' shortest: Ti–O 11.6 per nm² at 2.04–2.15 Å, Ti–Co 11.6 per nm² at 2.42–2.93 Å, Ti–Pd 11.6 per nm² at 2.78–2.98 Å", "structure": {"cell_A": [[2.817, 6.133, 0.0], [-5.634, 6.133, 0.0], [0.0, 0.0, 35.84]], "symbols": "O Co Pd O O Co Pd O O Co Pd O O Co Pd O O Co Pd O O Co Pd O O Co Pd O O Co Pd O O Co Pd O O Co Pd O O Co Pd O O Co Pd O O Co Pd O O Co Pd O O Co Pd O Ti O O O Ti O Ti Ti Ti O Ti O O O Ti O Ti Ti Ti O Ti O O O Ti O Ti Ti Ti O Ti O O O Ti O Ti Ti Ti O Ti O O O Ti O Ti Ti Ti O Ti O O O Ti O Ti Ti Ti O", "substrate_atoms": 60, "positions_from_the_learned_potential_A": [[-1.41, 8.5, 6.62], [-2.82, 9.54, 7.17], [-1.41, 6.62, 7.19], [-4.22, 4.63, 7.61], [-2.82, 9.18, 8.97], [-1.41, 10.32, 9.47], [-2.82, 7.25, 9.5], [-2.82, 11.46, 10.01], [-1.41, 9.83, 11.3], [-2.82, 10.97, 11.83], [-1.41, 7.91, 11.83], [-4.23, 5.98, 12.37], [-2.81, 10.5, 13.66], [-4.23, 5.5, 14.19], [-2.8, 8.56, 14.18], [-2.81, 6.65, 14.7], [-4.23, 4.97, 16.05], [-2.81, 6.06, 16.59], [-1.41, 9.21, 16.71], [-1.41, 7.22, 17.29], [-4.23, 8.5, 6.62], [0.0, 3.41, 7.17], [-4.22, 6.62, 7.19], [1.41, 4.63, 7.61], [0.0, 3.05, 8.97], [1.41, 4.19, 9.47], [0.0, 1.12, 9.5], [0.0, 5.32, 10.01], [1.41, 3.7, 11.3], [0.0, 4.84, 11.83], [-4.23, 7.91, 11.83], [1.41, 5.98, 12.36], [0.0, 4.36, 13.66], [1.41, 5.51, 14.18], [-0.0, 2.42, 14.17], [0.0, 0.51, 14.71], [1.42, 4.99, 16.0], [-2.82, 12.18, 16.62], [1.41, 3.09, 16.53], [-4.22, 7.23, 17.2], [-1.41, 2.37, 6.62], [-2.82, 3.41, 7.17], [1.41, 6.62, 7.19], [-1.41, 4.63, 7.61], [0.0, 9.18, 8.97], [-1.41, 4.19, 9.47], [0.0, 7.25, 9.5], [-2.82, 5.32, 10.01], [-1.41, 3.7, 11.3], [-2.82, 4.84, 11.83], [-1.41, 1.77, 11.83], [-1.41, 5.98, 12.37], [-2.82, 4.36, 13.66], [-1.41, 5.51, 14.18], [-0.01, 8.56, 14.19], [-0.0, 6.65, 14.72], [-1.4, 4.99, 16.02], [0.02, 6.04, 16.62], [-1.41, 3.08, 16.56], [1.41, 7.2, 17.3], [-1.26, 8.85, 29.12], [-2.71, 7.35, 29.21], [-2.8, 4.13, 29.19], [-2.84, 10.17, 29.22], [-1.49, 5.58, 29.08], [-1.37, 8.72, 27.15], [-2.77, 4.19, 27.14], [-2.81, 7.18, 27.15], [-2.79, 10.24, 27.14], [-4.22, 5.68, 27.07], [-1.3, 5.7, 25.18], [-2.78, 4.18, 25.07], [-2.79, 10.27, 25.07], [-2.79, 7.15, 25.07], [-4.27, 5.63, 24.97], [-1.36, 5.66, 23.09], [-2.79, 10.3, 23.04], [-2.79, 4.13, 23.03], [-2.79, 7.17, 23.01], [-1.4, 8.74, 22.97], [-4.11, 5.7, 21.14], [-2.77, 10.33, 20.94], [-2.79, 7.18, 20.97], [-2.84, 4.04, 20.96], [-1.49, 8.67, 20.86], [-4.21, 5.62, 19.13], [-2.79, 7.15, 18.82], [-2.87, 10.26, 18.84], [-2.75, 4.19, 18.74], [-1.4, 5.59, 19.15], [1.56, 5.78, 29.12], [0.11, 4.28, 29.21], [0.02, 1.06, 29.19], [-0.02, 7.1, 29.22], [-4.31, 8.65, 29.08], [1.45, 5.66, 27.15], [0.05, 1.13, 27.14], [0.01, 4.11, 27.15], [0.02, 7.18, 27.14], [-1.41, 2.61, 27.07], [-4.12, 8.77, 25.18], [0.03, 1.12, 25.07], [0.03, 7.21, 25.07], [0.02, 4.09, 25.07], [-1.45, 2.56, 24.97], [-4.17, 8.72, 23.08], [0.03, 7.23, 23.04], [0.03, 1.07, 23.02], [0.03, 4.11, 23.03], [1.43, 5.68, 22.98], [-1.31, 2.65, 21.17], [0.04, 7.26, 20.94], [0.03, 4.15, 21.02], [0.0, 0.99, 20.94], [1.36, 5.64, 20.86], [-1.4, 2.64, 19.18], [0.03, 4.17, 18.96], [-0.02, 7.13, 18.84], [0.05, 1.15, 18.77], [-4.2, 8.78, 19.17]], "relaxed_positions_A": [[-1.41, 8.5, 6.62], [-2.82, 9.54, 7.17], [-1.41, 6.62, 7.19], [-4.22, 4.63, 7.61], [-2.82, 9.18, 8.97], [-1.41, 10.32, 9.47], [-2.82, 7.25, 9.5], [-2.82, 11.46, 10.01], [-1.41, 9.83, 11.3], [-2.82, 10.97, 11.83], [-1.41, 7.91, 11.83], [-4.23, 5.98, 12.36], [-2.82, 10.48, 13.66], [-4.23, 5.49, 14.19], [-2.81, 8.55, 14.16], [-2.82, 6.63, 14.68], [-4.23, 4.97, 16.05], [-2.82, 6.06, 16.59], [-1.42, 9.2, 16.68], [-1.42, 7.23, 17.29], [-4.23, 8.5, 6.62], [0.0, 3.41, 7.17], [-4.22, 6.62, 7.19], [1.41, 4.63, 7.61], [0.0, 3.05, 8.97], [1.41, 4.19, 9.47], [0.0, 1.12, 9.5], [0.0, 5.32, 10.01], [1.41, 3.7, 11.3], [0.0, 4.84, 11.83], [-4.23, 7.91, 11.83], [1.41, 5.98, 12.36], [-0.0, 4.35, 13.65], [1.4, 5.5, 14.18], [-0.01, 2.41, 14.15], [-0.0, 0.5, 14.69], [1.4, 4.98, 16.0], [-2.84, 12.18, 16.62], [1.39, 3.06, 16.51], [-4.24, 7.22, 17.18], [-1.41, 2.37, 6.62], [-2.82, 3.41, 7.17], [1.41, 6.62, 7.19], [-1.41, 4.63, 7.61], [0.0, 9.18, 8.97], [-1.41, 4.19, 9.47], [0.0, 7.25, 9.5], [-2.82, 5.32, 10.01], [-1.41, 3.7, 11.3], [-2.82, 4.84, 11.83], [-1.41, 1.77, 11.83], [-1.41, 5.98, 12.36], [-2.82, 4.35, 13.66], [-1.41, 5.5, 14.18], [-0.01, 8.55, 14.17], [-0.01, 6.64, 14.7], [-1.41, 4.99, 16.02], [0.02, 6.04, 16.63], [-1.41, 3.07, 16.55], [1.41, 7.21, 17.29], [-1.2, 8.91, 29.11], [-2.64, 7.41, 29.2], [-2.74, 4.19, 29.19], [-2.78, 10.23, 29.21], [-1.43, 5.64, 29.08], [-1.31, 8.79, 27.15], [-2.71, 4.26, 27.14], [-2.75, 7.24, 27.14], [-2.73, 10.31, 27.14], [-4.16, 5.74, 27.06], [-1.24, 5.77, 25.18], [-2.72, 4.25, 25.06], [-2.73, 10.34, 25.06], [-2.73, 7.22, 25.07], [-4.21, 5.69, 24.96], [-1.31, 5.71, 23.08], [-2.73, 10.35, 23.04], [-2.75, 4.17, 23.03], [-2.78, 7.19, 23.0], [-1.36, 8.77, 22.96], [-4.08, 5.73, 21.17], [-2.75, 10.4, 20.95], [-2.78, 7.2, 20.95], [-2.86, 4.03, 20.94], [-1.54, 8.68, 20.86], [-4.23, 5.64, 19.14], [-2.81, 7.09, 18.78], [-2.85, 10.26, 18.82], [-2.79, 4.2, 18.77], [-1.41, 5.59, 19.17], [1.62, 5.84, 29.11], [0.17, 4.35, 29.2], [0.08, 1.13, 29.19], [0.04, 7.17, 29.21], [-4.25, 8.71, 29.08], [1.51, 5.72, 27.15], [0.11, 1.19, 27.14], [0.07, 4.18, 27.14], [0.09, 7.24, 27.14], [-1.35, 2.67, 27.06], [-4.05, 8.83, 25.18], [0.1, 1.18, 25.06], [0.09, 7.27, 25.06], [0.08, 4.15, 25.07], [-1.39, 2.63, 24.96], [-4.13, 8.77, 23.08], [0.08, 7.29, 23.04], [0.07, 1.1, 23.02], [0.06, 4.14, 23.02], [1.45, 5.72, 22.97], [-1.27, 2.69, 21.17], [0.07, 7.31, 20.95], [0.04, 4.15, 20.99], [-0.01, 0.99, 20.92], [1.34, 5.63, 20.85], [-1.4, 2.64, 19.19], [0.02, 4.19, 18.9], [-0.02, 7.12, 18.85], [0.03, 1.13, 18.78], [-4.14, 8.76, 19.14]], "largest_force_eV_per_A": 0.046}, "run_times": ["structure search with the learned potential PET-MAD and D3 (120 atoms): 232 s on 16 vCPUs (AMD EPYC).", "r²SCAN+rVV10 relaxation of a slab in our DFT code, 5 runs (60 to 120 atoms): 41 to 456 s each on 16 vCPUs (AMD EPYC, Intel Xeon).", "r²SCAN+rVV10 single point of a slab in our DFT code, 5 runs (60 to 120 atoms): 44 to 252 s each on 16 vCPUs (AMD EPYC, Intel Xeon)."]}